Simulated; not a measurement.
{"formula": "Y3CoO6", "space_group": "Cmc2_1", "property": "relaxed structure and formation energy", "method": {"name": "r²SCAN+U (U = 2.3 eV on Co)", "program": "dft", "known_error": "On oxides and halides with a U in our tests, it missed measured formation enthalpies by 0.03 eV per atom and volumes by 1% on average. Its competing phases and elements may have used any of our builds. Put on one zero, their energies agreed within 0.13 meV per atom in nine of ten, but about one magnetic run in fifty ended in another state."}, "notes": ["A learned potential took the relaxation's first steps, and DFT finished it. No distortion of lower symmetry was looked for, except any that an order of spins or orbitals brings, so the crystal may be unstable against one.", "The energies of the metals with a U, and of O₂, F₂ and Cl₂, each have a shift that is fitted to measured formation enthalpies.", "A label such as Y1 counts that element's sites, in the structure's order.", "The formation energy is relative to hcp Y (ferromagnetic in r²SCAN, unlike the real metal; the moments lower that metal by about 40 meV per Y atom), Co's fitted energy and O₂'s fitted energy.", "Our list of phases has no other structure of this formula, so none was compared.", "In our tests on oxides, the gap in r²SCAN with a U missed measured ones by 0.5 eV on average, and was about as often too wide as too narrow.", "r²SCAN+U can choose the wrong magnetic order, or give one to a crystal that really has none."], "caution": "Some of these results are doubtful; see the notes after them.", "values": {"formation_energy_eV_per_atom": -3.25, "energy_above_hull_meV_per_atom": 33, "band_gap_eV": 1.99, "gap_is_direct": false, "least_direct_gap_eV": 2.01, "density_g_per_cm3": 5.28, "volume_Å3_per_atom": 13.26, "magnetic_order": "ferromagnetic", "kind_of_order_is_decided_in_this_method": true, "net_moment_μB_per_formula_unit": 4.0, "dimensions_of_bonding": 3, "is_polar": true, "nearest_neighbours_Å": {"Co–O": 1.82, "Y–O": 2.19}, "neighbours": {"Y1": "7 O at 2.27 to 2.42 Å", "Y2": "7 O at 2.19 to 2.63 Å", "Co": "4 O (1 at 1.82, 1 at 1.85 and 2 at 1.92 Å) [CoO₄, with angles of 93, 97, 116 and 130°]", "O1 and O3": "1 Co at 1.82 to 1.92 Å and 3 Y at 2.25 to 2.42 Å", "O2": "1 Co at 1.85 Å and 4 Y (2 at 2.50 and 2 at 2.63 Å)", "O4": "4 Y at 2.19 to 2.29 Å"}, "shortest_distances_of_other_pairs_Å": {"Y–Co": 3.2, "Y–Y": 3.48}, "lowest_mixture_of_other_formulas": [{"formula": "Y2O3", "space_group": "Ia-3", "share_of_atoms": 0.5, "formation_energy_eV_per_atom": -3.96, "structure_is_from": "the Materials Project"}, {"formula": "YCoO3", "space_group": "P2_1/m", "share_of_atoms": 0.5, "formation_energy_eV_per_atom": -2.606, "structure_is_from": "our own calculations"}], "energy_above_that_mixture_meV_per_atom": 33}, "structure": {"cell": {"a": 8.851, "b": 11.069, "c": 5.413}, "sites": [["Y", "4a", 0, 0.1025, 0], ["Y", "8b", 0.1964, 0.3918, 0.0504], ["Co", "4a", 0, 0.3142, 0.579], ["O", "4a", 0, 0.2841, 0.2483], ["O", "4a", 0, 0.4589, 0.7486], ["O", "8b", 0.1567, 0.2368, 0.766], ["O", "8b", 0.1606, 0.017, 0.2767]], "relaxed_in": "r²SCAN+U (U = 2.3 eV on Co)", "before_relaxation": {"source": "a calculated one from the Alexandria database", "space_group": "Cmc2_1", "cell": {"a": 8.936, "b": 11.181, "c": 5.454}, "sites": [["Y", "4a", 0, 0.1024, 0], ["Y", "8b", 0.1962, 0.3917, 0.0502], ["Co", "4a", 0, 0.3133, 0.5803], ["O", "4a", 0, 0.2846, 0.2485], ["O", "4a", 0, 0.458, 0.7471], ["O", "8b", 0.1567, 0.2366, 0.7651], ["O", "8b", 0.1605, 0.0167, 0.2767]]}}, "notes_on_the_results": {"notes": ["The hull is built from a list of measured and predicted phases of these elements, in the same method. Most of those were relaxed by a learned potential and then loosely by DFT, which in a few left the potential's cell as it was. Where a further search of such a phase's structure and magnetic order ended lower and lowers the hull, that result counts.", "Through its 7 O, Y1 shares edges with 8 Y and 1 Co, and corners with 2 Y and 1 Co. Through its 7 O, Y2 shares a face with 1 Y, edges with 5 Y and 1 Co, and corners with 5 Y and 3 Co. Through its 4 O, Co shares edges with 3 Y, and corners with 7 Y.", "The relaxed crystal is itself among the listed phases, one from Alexandria.", "Occupations of the d shells' natural orbitals, out of 1 for each spin, with U = 2.3 eV on Co: Co, majority 1.00 × 2, 0.99 × 3 and minority 1.00, 0.36, 0.25, 0.24, 0.16.", "The electrons with a U may settle in several states, and this is the lowest that a search found in this cell.", "The band gap is indirect, from the zone-boundary point k = (0, 1, 0) to a point near k = (0, 0, 0.25). Both edges of the gap belong to the minority spin. The least direct gap within one spin lies at the zone-boundary point k = (0, 1, 0). Here k is in the reciprocal axes of the conventional cell."]}, "run_times": {"relaxation_and_ground_state": ["The learned potential PET-OMat, first guess at the structure, which DFT may not use (20 atoms): 13 s on 4 vCPUs (Intel Xeon).", "r²SCAN+U single point, 21 runs: from 9 s (20 atoms, 24 k-points, light settings) to 7.5 min (40 atoms, 96 k-points, spin-polarised) on 4 vCPUs, summing to 18 min.", "r²SCAN+U single point (80 atoms, 48 k-points, spin-polarised): 1.8 min on 16 vCPUs (AMD EPYC).", "r²SCAN+U search for the lowest filling of the orbitals, 2 runs (20 atoms, 12 k-points, spin-polarised, light settings): 13 to 70 s each on 4 vCPUs.", "r²SCAN+U relaxation (20 atoms, 48 k-points, spin-polarised, 6 steps): 32 s on 4 vCPUs (AMD EPYC 9R45).", "r²SCAN+U single point with band energies (20 atoms, 192 k-points, bands at 68 k-points, spin-polarised): 28 s on 16 vCPUs (AMD EPYC).", "r²SCAN+U single point with band energies (20 atoms, 192 k-points, bands at 20 k-points, spin-polarised): 4 s on one H100 GPU.", "r²SCAN+U single point with band energies (20 atoms, 192 k-points, bands at 11 k-points, spin-polarised): 61 s on 4 vCPUs (Intel Xeon 6975P-C).", "Together these used 2.0 vCPU-hours and 4 s of an H100."]}}